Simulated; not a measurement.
{"formula": "CaIrF6", "space_group": "Fm-3m", "property": "a calculation that gave no result", "of": {"calculation": "magnetocrystalline anisotropy", "settings": {"functional": "r2SCAN", "self-consistent": true}}, "method": {"name": "magnetocrystalline anisotropy, for the crystal as relaxed in r²SCAN", "program": "dft"}, "notes": ["The remaining notes are on the crystal's structure and ground state.", "The ground state's two gaps alone don't show whether spin–orbit coupling has inverted the bands.", "With spin–orbit coupling a gap in r²SCAN is usually too narrow, unless the bands are inverted, so it needn't be nearer the real one than the gap without.", "The magnetic orders were compared without spin–orbit coupling, which is strong on Ir, and can change which is lowest.", "r²SCAN can choose the wrong magnetic order, or give one to a crystal that really has none."], "caution": "The crystal's structure or ground state is in some doubt; see the notes after the results.", "structure": {"cell": {"a": 8.355}, "sites": [["Ca", "4a", 0, 0, 0], ["Ir", "4b", 0.5, 0.5, 0.5], ["F", "24e", 0.2681, 0, 0]], "relaxed_in": "r²SCAN", "starting_structure": "a calculated one from the Alexandria database"}, "ground_state": {"method": "r²SCAN", "program": "dft", "energy_above_hull_meV_per_atom": 14, "magnetic_order": "ferromagnetic", "kind_of_order_is_decided_in_this_method": false}, "notes_on_the_results": {"notes": ["No orbital moments are given, since with spin–orbit coupling the moments end in another state. The finest k-mesh has 64 points, with a smearing of 0.05 eV. By its cubic symmetry the crystal has no anisotropy of second order.", "The remaining notes are on the crystal's structure and ground state.", "The crystal lies 14 meV per atom above another structure of this formula, one built by analogy with a form of CaRhF₆, in space group R-3.", "The magnetic order is undecided, since the lowest states are too close to rank with confidence.", "The gap depends on the order: in r²SCAN and on the same k-points, another state, with opposed spins and no net moment, has a gap that is 0.08 eV wider.", "A distortion to a lower symmetry shifts atoms by up to 0.04 Å, which is averaged out in the structure that is given.", "Without a U, the gap in r²SCAN of a compound with moments on an open d shell can be several times too narrow.", "Spin–orbit coupling takes the ground state's largest spin moment from 0.51 to 0.03 μB."]}, "run_times": {"this_calculation": ["r²SCAN single point with force-theorem magnetic anisotropy, stopped by an error (16 atoms, 64 k-points, spin-polarised): 24 s on 16 vCPUs (AMD EPYC).", "r²SCAN single point (16 atoms, 64 k-points, spin-polarised): 31 s on 4 vCPUs (AMD EPYC).", "pymatgen, Ewald sums of magnetic dipoles: 1 s on 4 vCPUs (AMD EPYC).", "r²SCAN+SOC single point (16 atoms, 64 k-points): 95 s on 16 vCPUs (AMD EPYC).", "Together these used 34 vCPU-minutes."]}}